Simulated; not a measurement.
{"series": "Mn through openings in monolayer 1H-TaS₂", "what_changes": "the opening", "about": "These values are gathered from the members' own records, and the series may have further members that aren't given here. A pair of members is compared in the methods that have both. The methods disagree on it if two put it in opposite orders, each by more than any stated margin, and it's otherwise too close to tell if one is within that margin. Signs are counted likewise. A percentage is null where the mean size is within the margin. Agreement between methods doesn't show that they're right.", "quantities": [{"quantity": "the barrier for one neutral atom to pass through, from where it lands on the upper face (0 where it falls into the opening; a low one can hide a deep trap, as it leaves out the energy to get away), in eV", "methods_and_checks": ["Plane-wave PAW DFT in our DFT code, on a neutral, free-standing sheet. r²SCAN+rVV10 (in TaS₂ and NbS₂, rev-vdW-DF2) relaxed the minima and paths, which the learned potential PET-MAD-S 1.6 proposed, and the other functionals are single points at its structures. The barriers are unchecked, as we found no measured one for a metal's passage through a known opening. Against related measurements, mostly on supported sheets or bulk crystals, r²SCAN+rVV10 missed two of our marks. Taking a top under the free atom's energy plus 0.3 eV as passable, it gave 4 of 5 reported outcomes (3 of them inferred with DFT's help), but not the only one that was blocked, Au at bilayer silica. For K on graphene it gave a binding 46% (0.46 eV) stronger, and a height just over 7% lower, than those on graphite, against marks of 25% and 7%. It met our marks on 6 bond lengths in graphene's holes (1.2% off on average; 4 are EXAFS fits of N-doped carbon powders) and on adatoms' sites and magnetism (5 of 6 right, but not Co's site). The search can miss a lower path or minimum. A second one, with other random starts and twice the effort, moved 5 of 58 random cases' barriers by over 0.1 eV: one down by 0.4 eV (53%), and four up by 8 to 14%. Another learned potential led DFT to a barrier over 0.1 eV lower in 2 of 27 (by 4 to 5%), and to such a deeper minimum in 1 of 28 (by 7% of its binding). Cells about twice as large moved 10 barriers by 0.05 eV on average (1.5% of their mean, but 45% of the smallest), and their binding energies by up to 7%, though the cases that depend most on the k-mesh weren't among them. In 4 cases VASP, on the same structures, differed by up to 0.02 eV in the barrier (at most 8%) and up to 0.13 eV in the binding energy (29% of that one)."], "members": [{"member": "O in place of one S of the upper face", "note": "In rev-vdW-DF2 the cell's moment is 4 μB at the upper landing and 2 at the top, so the barrier assumes that the spin changes freely on the way.", "rev-vdW-DF2": 2.74, "r²SCAN+rVV10": 3.51, "RPBE": 2.91}, {"member": "no defect", "note": "In rev-vdW-DF2 the cell's moment is 4 μB at the upper landing and 0 at the top, so the barrier assumes that the spin changes freely on the way.", "rev-vdW-DF2": 2.9, "r²SCAN+rVV10": 3.9, "RPBE": 3.31}, {"member": "one S vacancy in the upper face", "note": "In rev-vdW-DF2 the cell's moment is 4 μB at the upper landing and 1 at the top, so the barrier assumes that the spin changes freely on the way.", "rev-vdW-DF2": 2.06, "r²SCAN+rVV10": 2.96, "RPBE": 2.52}, {"member": "one Ta vacancy", "note": "From above the atom relaxes as far as it does from below, so no barrier was found on the way in. What holds it back is the depth of its minimum. Another drop stopped further out, at a height of 2.2 Å and 3.7 eV higher in rev-vdW-DF2, and the hop in from there wasn't climbed. In rev-vdW-DF2 the opening holds the atom 4.4 eV more tightly than the perfect sheet does, so getting away costs more than passing.", "rev-vdW-DF2": 0.0}, {"member": "two S vacancies, one in each face and as close as they can be", "note": "In rev-vdW-DF2 the cell's moment is 4 μB at the upper landing and 2 at the top, so the barrier assumes that the spin changes freely on the way.", "rev-vdW-DF2": 1.82, "r²SCAN+rVV10": 2.4, "RPBE": 2.14}], "agreement": {"margin": 0.1, "all methods": {"on_each_member's_sign": {"agree": 4, "disagree": 0}, "on_each_pair's_order": {"agree": 6, "disagree": 0}}, "r²SCAN+rVV10 against rev-vdW-DF2": {"on_each_member's_sign": {"agree": 4, "disagree": 0}, "on_each_pair's_order": {"agree": 6, "disagree": 0}, "mean_difference": 0.812, "mean_absolute_difference_as_percent_of_the_mean_size": 34.1, "mean_absolute_difference_in_changes_between_members_as_percent_of_their_mean_size": 35.5}, "RPBE against rev-vdW-DF2": {"on_each_member's_sign": {"agree": 4, "disagree": 0}, "on_each_pair's_order": {"agree": 6, "disagree": 0}, "mean_difference": 0.34, "mean_absolute_difference_as_percent_of_the_mean_size": 14.3, "mean_absolute_difference_in_changes_between_members_as_percent_of_their_mean_size": 24.5}}}, {"quantity": "the atom's binding energy in the deepest minimum that was found at the opening with the sheet's atoms in their places, from the free atom (positive where it binds), in eV", "methods_and_checks": ["Plane-wave PAW DFT in our DFT code, on a neutral, free-standing sheet. r²SCAN+rVV10 (in TaS₂ and NbS₂, rev-vdW-DF2) relaxed the minima and paths, which the learned potential PET-MAD-S 1.6 proposed, and the other functionals are single points at its structures. The barriers are unchecked, as we found no measured one for a metal's passage through a known opening. Against related measurements, mostly on supported sheets or bulk crystals, r²SCAN+rVV10 missed two of our marks. Taking a top under the free atom's energy plus 0.3 eV as passable, it gave 4 of 5 reported outcomes (3 of them inferred with DFT's help), but not the only one that was blocked, Au at bilayer silica. For K on graphene it gave a binding 46% (0.46 eV) stronger, and a height just over 7% lower, than those on graphite, against marks of 25% and 7%. It met our marks on 6 bond lengths in graphene's holes (1.2% off on average; 4 are EXAFS fits of N-doped carbon powders) and on adatoms' sites and magnetism (5 of 6 right, but not Co's site). The search can miss a lower path or minimum. A second one, with other random starts and twice the effort, moved 5 of 58 random cases' barriers by over 0.1 eV: one down by 0.4 eV (53%), and four up by 8 to 14%. Another learned potential led DFT to a barrier over 0.1 eV lower in 2 of 27 (by 4 to 5%), and to such a deeper minimum in 1 of 28 (by 7% of its binding). Cells about twice as large moved 10 barriers by 0.05 eV on average (1.5% of their mean, but 45% of the smallest), and their binding energies by up to 7%, though the cases that depend most on the k-mesh weren't among them. In 4 cases VASP, on the same structures, differed by up to 0.02 eV in the barrier (at most 8%) and up to 0.13 eV in the binding energy (29% of that one)."], "members": [{"member": "O in place of one S of the upper face", "rev-vdW-DF2": 3.7, "r²SCAN+rVV10": 3.59, "RPBE": 3.11}, {"member": "no defect", "rev-vdW-DF2": 3.62, "r²SCAN+rVV10": 3.35, "RPBE": 2.99}, {"member": "one S vacancy in the upper face", "rev-vdW-DF2": 3.2, "r²SCAN+rVV10": 3.07, "RPBE": 2.58}, {"member": "one Ta vacancy", "rev-vdW-DF2": 8.03, "r²SCAN+rVV10": 7.41, "RPBE": 7.26}, {"member": "two S vacancies, one in each face and as close as they can be", "rev-vdW-DF2": 3.49, "r²SCAN+rVV10": 3.57, "RPBE": 2.92}], "agreement": {"margin": 0.1, "all methods": {"on_each_member's_sign": {"agree": 5, "disagree": 0}, "on_each_pair's_order": {"agree": 7, "disagree": 1, "too_close_to_tell": 2}}, "r²SCAN+rVV10 against rev-vdW-DF2": {"on_each_member's_sign": {"agree": 5, "disagree": 0}, "on_each_pair's_order": {"agree": 7, "disagree": 1, "too_close_to_tell": 2}, "mean_difference": -0.21, "mean_absolute_difference_as_percent_of_the_mean_size": 5.5, "mean_absolute_difference_in_changes_between_members_as_percent_of_their_mean_size": 15.8}, "RPBE against rev-vdW-DF2": {"on_each_member's_sign": {"agree": 5, "disagree": 0}, "on_each_pair's_order": {"agree": 8, "disagree": 0, "too_close_to_tell": 2}, "mean_difference": -0.636, "mean_absolute_difference_as_percent_of_the_mean_size": 14.4, "mean_absolute_difference_in_changes_between_members_as_percent_of_their_mean_size": 4.5}}}]}